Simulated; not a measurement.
{"material": "amorphous La₅₀Ta₅₀ oxide", "family": "optical oxide films and glasses", "design": {"base": "La", "second": "Ta", "second_percent": 50, "third": null, "third_percent": 0, "fourth": null, "fourth_percent": 0}, "nominal_atomic_percent": {"La": 16.67, "O": 66.67, "Ta": 16.67}, "method": "One cell of this glass, which learned potentials quenched from the melt and DFT then relaxed. One cell's values scatter about the glass's. Springs kept the hot anions from pairing. So fast a quench leaves more disorder than a real glass has, and the composition may really crystallise or unmix. VASP then calculated the cells in r²SCAN+rVV10 at one k-point, without spin. A cell counts as relaxed if no force is over 0.15 eV/Å. A learned potential proposes how the ions follow a strain or a field, and directions in which it slides are pinned. That can leave one cell's modulus a fifth too high. The moduli are Voigt's averages, an upper bound. Neighbours are counted within 1.32 times the cation's usual distance to its three nearest anions, and their means are over the cations. The mean bond length averages each kind of bond's median. The formation energy is from the elements' crystals and molecules, whose runs had their own cutoff and k-meshes, with no correction. The electrons' responses are plain r²SCAN's. The spectrum is of independent electrons on a finer mesh, with the empty bands raised by HSE06's shift. Tauc's line is fitted where α is 30,000 to 200,000 per cm, and no gap is given where it ends well below the cells' lowest transitions. The index is at 633 nm, from ε∞ in a finite field, with that spectrum's dispersion.", "check_against_measurements": {"summary": "Against measurements on dense films and bulk glasses of oxides and oxynitrides, this method's mean error, and its root-mean-square error in a change, were: density 1% low and 5% (45 cases); Young's modulus 18% low and 21% (29 cases); index 1% high and 3% (34 cases); dielectric constant κ 3% low and 37% (76 cases); Tauc gap 13% low and 23% (31 cases, and 1 with no value). Over amorphous materials of all sorts, they were 1% high and 2% for 50 bond lengths, and 1% high and 13% for 53 coordination numbers. No formation energy or thermal conductivity was compared.", "properties": {"density": {"bar": "met", "least_change_taken_as_resolved": "12%"}, "Young's modulus": {"bar": "missed, with an error in a change of 21% (23% among films), against a bar of 11% and 64% for predicting no change", "least_change_taken_as_resolved": "26%"}, "refractive index": {"bar": "missed, with an error in a change of 4.1% among films, against a bar of 3.5% and 19% for predicting no change", "least_change_taken_as_resolved": "7%"}, "dielectric constant κ": {"bar": "missed, with an error in a change of 37% (45% among films), against a bar of 15% and 90% for predicting no change", "least_change_taken_as_resolved": "57%"}, "Tauc gap": {"bar": "missed, with an error in a change of 23%, against a bar of 9% and 39% for predicting no change", "least_change_taken_as_resolved": "26%"}, "mean bond length": {"bar": "missed, with an error in a change of 2.7% among films, against a bar of 2% and 22% for predicting no change", "least_change_taken_as_resolved": "4%"}, "mean coordination number": {"bar": "missed, with an error in a change of 13% (15% among films), against a bar of 10% and 69% for predicting no change", "least_change_taken_as_resolved": "17%"}}}, "known_limit": "In the comparison with measurements, five of nine films with much La or Zr had a calculated κ of 1.6 to 1.8 times the measured one, though two of LaLuO₃ had a third too little. So a rise in κ that comes from adding either may not be real.", "atoms_in_the_cell": {"La": 17, "O": 68, "Ta": 17}, "density_g_per_cm3": 7.061, "youngs_modulus_gpa": 90.74, "mean_coordination": 6.471, "mean_bond_length_angstrom": 2.278, "formation_energy_ev_per_atom": -3.453, "static_dielectric_constant": 19.052, "refractive_index": 2.042, "tauc_gap_ev": 5.167, "bulk_modulus_gpa": 90.617, "shear_modulus_gpa": 34.033, "electronic_dielectric_constant": 4.034, "hse06_gap_between_levels_at_gamma_ev": 5.14, "failures": [], "structure_from_the_learned_potential": {"cubic_cell_side_angstrom": 11.679, "positions_angstrom": {"La": [[2.306, 10.06, 8.595], [5.486, 8.36, 5.964], [4.254, 2.307, 2.461], [8.763, 3.304, 10.449], [9.109, 8.931, 10.802], [3.132, 6.252, 8.457], [8.955, 5.307, 4.863], [0.155, 9.395, 3.093], [5.385, 5.573, 11.547], [9.224, 8.544, 6.902], [0.252, 0.576, 0.106], [10.741, 1.039, 3.756], [2.682, 2.184, 8.61], [2.094, 3.972, 5.347], [5.716, 4.06, 6.584], [7.07, 0.082, 0.508], [2.775, 6.429, 2.446]], "O": [[5.351, 6.114, 7.705], [8.689, 1.442, 4.951], [9.812, 11.467, 10.712], [3.461, 4.229, 7.118], [6.559, 1.35, 2.786], [7.964, 0.126, 7.527], [8.73, 7.35, 9.057], [8.008, 10.025, 1.637], [3.585, 4.47, 10.022], [1.104, 8.649, 10.318], [7.806, 5.895, 2.793], [10.661, 7.221, 0.156], [2.151, 11.052, 0.881], [3.464, 4.097, 1.029], [5.789, 6.299, 4.926], [0.47, 0.096, 9.26], [10.514, 5.676, 3.061], [4.059, 10.307, 5.213], [10.024, 9.814, 8.627], [10.56, 6.201, 6.531], [1.672, 8.102, 7.224], [4.173, 8.625, 8.024], [8.037, 8.096, 4.97], [4.077, 9.62, 10.474], [7.95, 7.018, 0.326], [4.17, 4.49, 3.743], [9.599, 8.118, 2.571], [3.386, 8.636, 3.198], [3.7, 0.07, 3.188], [7.079, 4.929, 9.839], [5.491, 11.004, 8.482], [1.523, 2.716, 10.823], [7.78, 5.631, 7.041], [11.167, 11.226, 2.052], [2.844, 6.557, 0.079], [1.133, 7.898, 1.58], [1.088, 5.684, 10.258], [4.698, 1.026, 0.464], [7.391, 2.576, 7.451], [6.208, 3.924, 1.756], [4.99, 10.234, 1.267], [9.403, 3.244, 3.202], [0.74, 3.033, 7.41], [9.677, 4.668, 0.807], [5.785, 7.341, 9.989], [11.256, 8.488, 5.341], [4.941, 2.01, 7.887], [10.489, 0.458, 6.853], [11.145, 2.283, 1.428], [0.901, 4.903, 1.222], [1.1, 5.536, 7.233], [3.023, 0.279, 10.027], [8.224, 2.188, 0.887], [1.645, 6.387, 4.675], [7.0, 9.921, 10.458], [2.523, 0.214, 7.015], [6.84, 8.513, 7.813], [9.461, 10.449, 4.133], [9.661, 1.835, 8.852], [0.395, 3.327, 3.731], [6.959, 1.459, 10.104], [3.191, 1.953, 4.848], [1.141, 11.354, 4.472], [10.419, 4.488, 9.211], [5.139, 6.495, 2.007], [6.26, 9.569, 3.772], [6.92, 3.864, 4.282], [9.886, 3.518, 6.419]], "Ta": [[8.291, 9.293, 3.378], [8.995, 1.671, 6.728], [9.259, 6.437, 1.462], [5.898, 5.379, 3.332], [7.13, 6.408, 8.628], [7.622, 2.837, 2.547], [3.697, 11.188, 11.615], [4.543, 10.043, 3.091], [0.632, 7.125, 6.059], [2.813, 0.11, 5.157], [11.157, 4.017, 2.201], [6.439, 0.983, 8.405], [10.364, 0.005, 8.846], [2.165, 4.378, 11.325], [11.151, 4.409, 7.579], [5.617, 9.204, 9.333], [0.92, 7.252, 11.456]]}}, "structure_relaxed_by_dft": {"cubic_cell_side_angstrom": 11.534, "positions_angstrom": {"La": [[2.282, 9.904, 8.54], [5.482, 8.12, 5.91], [4.146, 2.249, 2.454], [8.883, 3.06, 10.565], [9.075, 8.842, 10.591], [3.091, 6.186, 8.339], [8.695, 5.587, 4.867], [0.37, 9.379, 3.057], [5.382, 5.508, 11.404], [9.033, 9.428, 6.495], [0.386, 0.624, 0.066], [10.752, 1.03, 3.967], [2.543, 2.144, 8.519], [1.993, 3.946, 5.245], [5.56, 4.039, 6.443], [6.842, 0.078, 0.527], [2.71, 6.3, 2.446]], "O": [[5.366, 6.083, 7.555], [8.329, 1.434, 4.626], [9.789, 0.107, 10.509], [3.342, 4.206, 7.005], [6.278, 1.081, 2.878], [7.707, 0.016, 7.276], [8.672, 7.274, 8.965], [8.06, 9.94, 1.535], [3.633, 4.47, 9.917], [0.986, 8.725, 10.3], [7.673, 5.932, 2.708], [10.526, 7.154, 0.121], [2.021, 10.628, 1.095], [3.418, 4.098, 1.085], [6.007, 6.101, 4.901], [0.531, 0.425, 8.953], [10.383, 5.511, 2.954], [4.225, 10.231, 5.225], [10.069, 9.82, 8.509], [10.4, 6.024, 6.415], [1.547, 7.975, 7.303], [4.111, 8.489, 7.899], [8.044, 8.012, 4.945], [3.992, 9.409, 10.376], [7.839, 7.134, 0.336], [4.116, 4.465, 3.835], [9.62, 8.028, 2.585], [3.292, 8.498, 3.326], [3.569, 0.011, 3.18], [7.129, 4.836, 9.849], [5.232, 10.894, 8.465], [1.589, 2.704, 10.683], [7.759, 5.285, 7.068], [11.115, 11.327, 2.166], [2.848, 6.539, 0.08], [1.114, 7.803, 1.6], [1.156, 5.708, 10.038], [4.492, 0.906, 0.506], [7.108, 2.418, 7.15], [6.159, 3.685, 1.969], [4.936, 9.98, 1.306], [9.5, 2.964, 3.052], [0.668, 2.886, 7.078], [9.4, 4.665, 0.74], [5.735, 7.205, 9.838], [11.112, 8.504, 5.309], [4.793, 2.044, 7.978], [10.151, 0.3, 6.53], [10.834, 2.556, 0.639], [0.841, 4.965, 1.086], [1.03, 5.398, 7.171], [2.682, 0.171, 10.164], [8.035, 1.996, 1.105], [1.57, 6.366, 4.672], [6.936, 9.826, 10.305], [2.604, 0.186, 7.037], [6.806, 8.553, 7.702], [9.248, 10.372, 4.167], [9.433, 1.897, 8.418], [0.65, 3.03, 3.257], [6.943, 1.4, 9.969], [3.286, 1.955, 4.902], [1.201, 11.187, 4.598], [10.368, 4.315, 9.103], [5.056, 6.409, 2.027], [6.25, 9.337, 3.684], [6.995, 3.782, 4.313], [9.702, 3.363, 6.123]], "Ta": [[8.22, 9.166, 3.245], [8.709, 1.672, 6.469], [9.131, 6.411, 1.431], [5.855, 5.218, 3.242], [7.175, 6.241, 8.567], [7.572, 2.449, 2.907], [3.533, 10.845, 0.08], [4.492, 9.873, 3.144], [0.516, 7.061, 6.063], [2.909, 0.121, 5.184], [10.957, 3.889, 2.021], [6.265, 0.938, 8.32], [10.293, 0.177, 8.664], [2.171, 4.395, 11.185], [10.929, 4.274, 7.402], [5.578, 9.056, 9.2], [0.912, 7.207, 11.316]]}}, "run_times": ["melt and quench on the learned potential PET-MAD-S 1.6, 4 runs (102 atoms): 7,654 to 8,829 s each on 4 vCPUs (AMD EPYC).", "r²SCAN+rVV10 relaxation in VASP, 6 runs (102 atoms): 805 to 7,633 s each on 16 vCPUs (AMD EPYC, Intel Xeon).", "r²SCAN response to a field in VASP, 4 runs (102 atoms): 2,048 to 4,645 s each on 16 vCPUs (AMD EPYC, Intel Xeon).", "r²SCAN+rVV10 force constants in VASP, 4 runs (102 atoms): 1,129 to 1,712 s each on 16 vCPUs (AMD EPYC, Intel Xeon).", "r²SCAN+rVV10 elastic constants in VASP, 6 runs (102 atoms): 863 to 3,049 s each on 16 vCPUs (AMD EPYC, Intel Xeon).", "HSE06 levels in VASP, 4 runs (102 atoms): 391 to 412 s each on 16 vCPUs (AMD EPYC, Intel Xeon).", "r²SCAN optical spectrum in VASP, 4 runs (102 atoms): 1,041 to 1,509 s each on 16 vCPUs (AMD EPYC, Intel Xeon).", "melt and quench on the learned potential PET-MAD-S 1.6 (with VASP's single points, to correct its pressure), 2 runs (102 atoms): 9,979 to 10,361 s each on 4 vCPUs (AMD EPYC)."]}